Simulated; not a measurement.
{"formula": "NaFeO2", "space_group": "P4_12_12", "property": "magnetic ordering temperature, exchange couplings and magnons", "method": {"name": "r²SCAN linear response, with a classical Monte Carlo", "program": "The DFT code and UppASD 6.0.2", "known_error": "On insulators it came within a fifth of the measured ordering temperature for 10 of 16 in our first test, but within a quarter for only 3 of 11 in a second, where it gave 0.5 to 5 times the measured one."}, "notes": ["The spins are turned slightly, with all the electrons free to relax, and the energy is mapped on E = −Σ J e·e over pairs of unit vectors, so a positive J favours parallel spins.", "The magnons are from linear spin-wave theory without anisotropy.", "The response is on a k-mesh of 108 points, with 172 empty bands and a smearing of 0.05 eV.", "The response leaves out the U with which the crystal was relaxed.", "The Curie–Weiss temperature is much rougher than an ordering temperature, and can have the wrong sign where couplings compete.", "A coupling's neighbours are the number of such pairs that an atom of its first site has, on average.", "With the same couplings, quantum spins S would have mean-field and Curie–Weiss temperatures (S + 1)/S times as large as these classical ones.", "For Cr, Mn, Fe and Ni, r²SCAN's couplings are about 1.1 to 1.7 times too strong (judging by Alaei et al., arXiv:2504.15764). Classical spins order too low, which partly hides that in the temperature.", "The remaining notes are on the crystal's structure and ground state.", "A real form can lie above another if it is made at high pressure or temperature. DFT can also misrank two forms, as r²SCAN puts rutile above anatase, and hcp Co above bcc.", "In our tests on oxides, the gap in r²SCAN with a U missed measured ones by 0.5 eV on average, and was about as often too wide as too narrow.", "r²SCAN+U can choose the wrong magnetic order, or give one to a crystal that really has none."], "structure": {"cell": {"a": 5.562, "c": 7.185}, "sites": [["Na", "4a", 0.198, 0.198, 0], ["Fe", "4a", 0.8141, 0.8141, 0], ["O", "8b", 0.1464, 0.7783, 0.9636]], "relaxed_in": "r²SCAN+U (U = 2.5 eV on Fe)", "starting_structure": "a calculated one from the Materials Project"}, "values": {"neel_temperature_K": 922, "mean_field_temperature_K": 1450, "curie_weiss_temperature_K": -1390, "model_keeps_the_order": true, "magnon_bandwidth_meV": 164, "fastest_magnon_speed_km_per_s": 49, "mean_spins_with_what_they_induce_μB": {"Fe": 4.61}, "chief_couplings": [{"pair": "Fe–Fe", "distance_Å": 3.39, "neighbours": 4, "spins": "opposed", "J_meV": -91.6}, {"pair": "Fe–Fe", "distance_Å": 4.63, "neighbours": 2, "spins": "parallel", "J_meV": 0.6}, {"pair": "Fe–Fe", "distance_Å": 5.56, "neighbours": 4, "spins": "parallel", "J_meV": 1.2}]}, "measured": ["Measured on NaFeO2 (β, orthorhombic, Pna21): Néel temperature 723 K."], "ground_state": {"method": "r²SCAN+U", "program": "dft", "energy_above_hull_meV_per_atom": 10, "magnetic_order": "antiferromagnetic"}, "notes_on_the_results": {"notes": ["In this calculation it is an insulator.", "All of one atom's couplings add up to: Fe +374 meV. In such a sum each counts as positive where it favours this order. The model fades them out between 7 and 14 Å, and each sum is of the faded ones, though the chief couplings are given whole. In the model, parallel spins lie 367 meV per spin above this order, with the structure held.", "In the model this order is stable against every small turn, so no spiral, canting or other order lies lower.", "The remaining notes are on the crystal's structure and ground state.", "The crystal lies 10 meV per atom above another structure of this formula, one from the Materials Project in space group R-3m."]}, "run_times": {"this_property": ["r²SCAN single point (16 atoms, 64 k-points, spin-polarised, light settings): 16 s on 4 vCPUs (AMD EPYC).", "r²SCAN single point with exchange couplings (16 atoms, 108 k-points, spin-polarised): 3.7 min on 16 vCPUs (AMD EPYC).", "UppASD, classical Heisenberg Monte Carlo temperature scan with the model's ground state and spin waves (4 spins and 396 couplings per cell, supercells of some thousands of spins): 18 s on 16 vCPUs (Intel Xeon).", "Together these used 65 vCPU-minutes."]}}